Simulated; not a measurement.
{"molecule": "MoO2I2", "what": "The cross section and rate for the ionisation of diiododioxomolybdenum by electrons, with its polarisability, in the gas", "formula": "I2MoO2", "about": "Each species is calculated as one molecule in vacuum, in its lowest form found. Molecules are chosen to fill series, and some have never been made.", "series": ["The ions of MO2I2, in the gas", "The ions of MoO2X2, in the gas", "The ions of MoOₙI2, in the gas", "The ions of MoO2Iₙ, in the gas"], "method": {"structure": "The lowest form found of the neutral, a singlet, from starts that the learned potential OrbMol-v2 proposed. It was relaxed in ωB97X-D3(BJ), in PySCF.", "cross_section": "The binary-encounter-Bethe (BEB) model of Kim and Rudd (Phys. Rev. A 50, 3954), a formula with no fitted constant, on the binding and kinetic energies of Hartree–Fock orbitals from PySCF 2.15.1. Those are in def2-TZVP. The level with the largest share (92%) of the orbital that ωB97X-D3(BJ)'s ion lacks is moved to ωB97M-V's vertical ionisation energy, as is any that lies above that, and the others keep Hartree–Fock's energies, which are often too deep. The rates depend strongly on those levels, so they're rougher than the peak. It's the total over all the ions that a collision gives, but leaves out excitation followed by autoionisation. Orbitals of like energies are listed together. Atoms beyond Ne have that basis uncontracted, and SBKJC core potentials, after Huo and Kim (Chem. Phys. Lett. 319, 576). Ionisation from those cores is left out.", "on_G₀W₀'s_levels": "The same sum, on ωB97X-D3(BJ)'s orbitals in that basis, with their binding energies from PySCF's G₀W₀ (density-fitted, by analytic continuation), and with no level moved. Each estimates a band of the photoelectron spectrum, without spin–orbit coupling, though beyond about 20 eV a real band often breaks up into satellites. Levels that DFT puts deeper than 40 eV only keep DFT's energies, and are marked so. A level's make-up is Löwdin's, in the free atoms' orbitals.", "dipole_and_polarisability": "ωB97M-V without its VV10 term, in PySCF, with all electrons in x2c-TZVPPall and diffuse functions. The polarisability is the electronic part alone, from the dipole in small static fields."}, "checks_against_measurements": ["On 1 measured peak cross section of a transition metal's compound, BEB on Hartree–Fock's levels is off by 0.30 Å² (2.0%), but that is too few to judge. BEB on G₀W₀'s levels is off by 9.7%.", "The rates, and the cross sections away from the peak, aren't checked.", "On 23 measured first photoelectron bands of transition metals' compounds (mostly closed shells), G₀W₀ is off by a mean of 0.25 eV (2.6%) and at most 0.7 eV, which passes the limit of 5% that was set beforehand. Their deeper levels aren't checked.", "On 16 measured polarisabilities (of hydrides, halides, three metallocenes and OsO4), ωB97M-V is off by a mean of 0.31 Å³ (3.6%), which passes the limit of 6% that was set beforehand, as do its trends. It had no case like this one, so this counts as unchecked."], "vertical_ionisation_energy_eV": {"ωB97M-V": 9.96, "PBE0-D3(BJ)": 9.79, "r²SCAN-D4": 9.72, "B2GP-PLYP-D3(BJ)": 9.84, "CCSD(T)": 9.87}, "Hartree–Fock_orbitals_[binding_eV,kinetic_eV,electrons]": [[10.7, 15.3, 2, "moved to the ionisation energy"], [11.0, 16.8, 2], [11.3, 15.2, 2], [11.8, 16.9, 2], [12.6, 25.0, 2], [13.2, 18.5, 2], [14.2, 63.7, 2], [15.7, 49.8, 2], [15.7, 61.9, 2], [16.3, 51.0, 2], [17.5, 64.1, 2], [17.9, 55.7, 2], [25.1, 11.4, 4], [34.9, 83.5, 4], [55.8, 50.6, 4], [56.7, 49.6, 2], [87.4, 33.1, 2], [561.6, 794.7, 4]], "BEB_cross_section_Å²": {"10 eV": 0.00749, "12 eV": 0.689, "15 eV": 2.83, "20 eV": 6.48, "30 eV": 11.2, "50 eV": 14.6, "70 eV": 15.1, "100 eV": 14.5, "200 eV": 11.4, "500 eV": 6.67, "1000 eV": 4.05}, "its_peak": {"eV": 69, "Å²": 15.1}, "BEB_rate_coefficient_for_Maxwellian_electrons_m³_per_s": {"kT = 2 eV": {"value": 4.3e-16, "with_the_methods'_highest_and_lowest_ionisation_energies": [4.3e-16, 4.6e-16]}, "kT = 3 eV": {"value": 3.6e-15, "with_the_methods'_highest_and_lowest_ionisation_energies": [3.6e-15, 3.7e-15]}, "kT = 5 eV": {"value": 2.3e-14, "with_the_methods'_highest_and_lowest_ionisation_energies": [2.3e-14, 2.4e-14]}, "kT = 10 eV": {"value": 1.1e-13, "with_the_methods'_highest_and_lowest_ionisation_energies": [1.1e-13, 1.2e-13]}}, "on_G₀W₀'s_levels": {"G₀W₀_levels_[binding_eV,kinetic_eV,electrons,make-up]": [[10.2, 16.1, 2, "96% I 5p"], [10.4, 18.1, 2, "91% I 5p"], [10.6, 17.4, 2, "92% I 5p"], [11.0, 20.5, 2, "81% I 5p"], [11.7, 26.5, 2, "70% I 5p, 20% O 2p"], [12.1, 65.1, 2, "95% O 2p"], [12.3, 20.2, 2, "75% I 5p"], [13.6, 60.5, 2, "58% O 2p, 29% Mo 4d"], [14.0, 50.9, 2, "55% O 2p, 35% Mo 4d"], [14.5, 52.4, 2, "57% O 2p, 39% Mo 4d"], [14.9, 64.1, 2, "60% O 2p, 27% Mo 4d"], [15.3, 55.2, 2, "60% O 2p, 35% Mo 4d"], [21.6, 11.6, 4, "91% I 5s"], [28.8, 85.0, 4, "81% O 2s"], [49.4, 50.0, 6, "95% Mo 4p", "DFT's"], [76.4, 33.1, 2, "96% Mo 4s", "DFT's"], [524.8, 793.8, 4, "100% O 1s", "DFT's"]], "BEB_cross_section_Å²": {"12 eV": 0.972, "15 eV": 3.65, "20 eV": 7.9, "30 eV": 13.2, "50 eV": 16.8, "70 eV": 17.3, "100 eV": 16.5, "200 eV": 12.9, "500 eV": 7.52, "1000 eV": 4.55}, "its_peak": {"eV": 67, "Å²": 17.3}, "BEB_rate_coefficient_for_Maxwellian_electrons_m³_per_s": {"kT = 2 eV": 5.5e-16, "kT = 3 eV": 4.5e-15, "kT = 5 eV": 2.8e-14, "kT = 10 eV": 1.4e-13}, "agreement": "Its first level, at 10.17 eV, is 1% below ωB97M-V's vertical ionisation energy without its spin–orbit shift. Its peak is 15% above that on Hartree–Fock's levels, and its rate at kT = 3 eV is 27% above theirs."}, "in_ωB97M-V": {"dipole_moment_D": 1.64, "mean_polarisability_Å³": 17.2}, "atoms_in_ωB97X-D3(BJ)_Å": "Mo 0.000 0.000 0.000; O 1.226 -0.881 -0.684; O 0.527 1.566 0.130; I -0.521 -0.921 2.342; I -2.070 -0.082 -1.521", "run_times": ["ωB97X-D3(BJ) relaxations of a neutral species, with its vibrations, and its single points in four functionals and with spin–orbit coupling, and its ions at that structure, its Hartree–Fock orbitals and its dipole in small fields, in PySCF (5 atoms): 825 s on 8 vCPUs (AMD EPYC).", "ωB97X-D3(BJ) single points of a neutral and its cation, with the neutral's Hartree–Fock orbitals and G0W0 levels, in PySCF (5 atoms): 60 s on 8 vCPUs (Intel Xeon)."]}